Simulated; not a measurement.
{"formula": "SrZnOSe", "space_group": "P6_3mc", "property": "electronic permittivity and Born charges", "method": {"name": "HSE06 perturbation theory, with the ions held, on the structure from r²SCAN", "program": "dft", "known_error": "In our tests of HSE06 on 19 crystals without moments, the electronic permittivity was typically 2% from the measured one, and at worst 35% too low."}, "notes": ["The indices and the reflectance, at normal incidence, hold well below the gap and above the vibrations, and the polarisability is by Clausius and Mossotti's relation. A single permittivity is a mean over directions, and the single index and the reflectance follow from the mean electronic permittivity. The principal indices are listed lowest first, and the birefringence is their spread.", "Tensors have x along a and y in the plane of a and b, and a Born tensor is that of the atom at its site's listed position, with a row for each direction of the field.", "The structure's stability wasn't tested in HSE06.", "The remaining notes are on the crystal's structure and ground state.", "The gap in r²SCAN is typically 20 to 30% too narrow, by our tests."], "structure": {"cell": {"a": 4.019, "c": 11.812}, "sites": [["Sr", "2b", "1/3", "2/3", 0], ["Zn", "2a", 0, 0, 0.2188], ["O", "2a", 0, 0, 0.059], ["Se", "2b", "1/3", "2/3", 0.298]], "relaxed_in": "r²SCAN", "starting_structure": "a calculated one, made by putting other elements into a structure from the Materials Project or the Crystallography Open Database and relaxing it with the learned potential PET-OMat"}, "values": {"electronic_permittivity": 4.59, "refractive_index": 2.14, "principal_refractive_indices": [1.998, 2.211, 2.211], "birefringence": 0.213, "reflectance_below_the_gap": 0.132, "electronic_polarisability_Å3_per_formula_unit": 10.7, "electronic_permittivity_tensor": [[4.89, 0, 0], [0, 4.89, 0], [0, 0, 3.99]], "born_charges_e": [{"site": "Sr", "mean": 2.5, "tensor": [[2.44, 0, 0], [0, 2.44, 0], [0, 0, 2.61]]}, {"site": "Zn", "mean": 2.03, "tensor": [[2.21, 0, 0], [0, 2.21, 0], [0, 0, 1.66]]}, {"site": "O", "mean": -2.4, "tensor": [[-2.23, 0, 0], [0, -2.23, 0], [0, 0, -2.76]]}, {"site": "Se", "mean": -2.12, "tensor": [[-2.42, 0, 0], [0, -2.42, 0], [0, 0, -1.52]]}]}, "ground_state": {"method": "r²SCAN", "program": "dft", "energy_above_hull_meV_per_atom": 0, "magnetic_order": "none"}, "run_times": {"this_property": ["HSE06 single point (8 atoms, 50 k-points): 15 s on 16 vCPUs (AMD EPYC).", "HSE06 DFPT permittivity and Born charges with their ground state (8 atoms, 50 k-points, 400-point k-mesh for the field's response in a reduced basis, 576-point k-mesh for the sum of the electric susceptibility, 32-point k-mesh for the exact exchange in that response): 8.9 min on 32 vCPUs (AMD EPYC).", "Together these used 4.8 vCPU-hours."]}}